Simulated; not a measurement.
{"formula": "C16H16O3", "space_group": "P-1", "property": "orbital make-up of the electronic states", "method": {"name": "r²SCAN+rVV10, with Löwdin's projections of the states", "program": "our DFT code", "known_error": "In our tests on 61 crystals, our DFT code and VASP agreed within 0.05 eV on a centre and 1 point on a share nine times in ten, but another choice of orbitals often changes a share by 10 to 60% of itself, and typically moves a centre by 0.1 eV, or by 0.3 for an early metal's d and 0.7 for a metal's p."}, "notes": ["Our DFT code projects the states on free atoms' orbitals, made orthogonal by Löwdin's method, and our own script averages over energy, so counts and shares are approximate.", "A shell's centre is the mean energy of the middle 80% of its filled states, over all its element's atoms, and its marks are the means around their 10% and 90% points. Its count includes its share of the bonds, so a formally empty shell has one too.", "What a shell has below the lowest energy that is counted, as in the 2s bands of N, O and F, is left out, so its count can be short.", "Energies are from the valence-band top, and states are counted down to −12 eV. A shell may have gaps between its marks, so its centre is a mean and needn't be a level. Weight in a distant band can pull a mark far out, and the centre too.", "The shares of the highest filled and the lowest empty state are means over any states that are degenerate with them. Those within 0.3 eV can differ, since a flatter band nearby can outweigh that state.", "The rest of the states lies in shells that aren't named, such as most elements' outer s, or in no orbital, as between the atoms.", "The remaining notes are on the crystal's structure and ground state.", "In a crystal of molecules, the gap in r²SCAN+rVV10 was typically 35 to 45% narrower than by G₀W₀ in our tests."], "structure": {"cell": {"a": 7.57, "b": 7.759, "c": 11.144, "alpha": 101.69, "beta": 97.16, "gamma": 95.8}, "sites": [["C", "2i", -0.0271, 0.2291, 0.4393], ["C", "2i", -0.0127, 0.3391, 0.3471], ["C", "2i", 0.0377, 0.4156, 0.2708], ["C", "2i", 0.0871, 0.1418, 0.8172], ["C", "2i", 0.1425, 0.4744, 0.1806], ["C", "2i", 0.1308, 0.133, 0.4375], ["C", "2i", 0.2136, 0.2027, 0.0301], ["C", "2i", 0.2526, 0.324, 0.1443], ["C", "2i", 0.2692, 0.0344, 0.0158], ["C", "2i", 0.2679, 0.0756, 0.4134], ["C", "2i", 0.3367, 0.6881, 1], ["C", "2i", 0.3508, 0.981, 0.1193], ["C", "2i", 0.3581, 0.2736, 0.24], ["C", "2i", 0.3962, 0.1002, 0.2343], ["C", "2i", 0.4299, 0.0417, 0.3564], ["C", "2i", 0.4509, 0.4712, 0.6547], ["H", "2i", -0.0293, 0.3117, 0.5312], ["H", "2i", 0.0139, 0.2112, 0.7557], ["H", "2i", 0.0061, 0.0173, 0.8179], ["H", "2i", 0.0579, 0.4961, 0.0999], ["H", "2i", 0.151, 0.8641, 0.5824], ["H", "2i", 0.2148, 0.1152, 0.7853], ["H", "2i", 0.1921, 0.6774, 0.9709], ["H", "2i", 0.2253, 0.6013, 0.2228], ["H", "2i", 0.2419, 0.9434, 0.9267], ["H", "2i", 0.3292, 0.53, 0.6739], ["H", "2i", 0.3714, 0.5615, 0.0166], ["H", "2i", 0.4085, 0.7261, 0.9283], ["H", "2i", 0.4252, 0.3821, 0.5638], ["H", "2i", 0.4518, 0.9025, 0.341], ["H", "2i", 0.4518, 0.8808, 0.5827], ["H", "2i", 0.4902, 0.3991, 0.7266], ["O", "2i", 0.1182, 0.2579, 0.9366], ["O", "2i", 0.3892, 0.8128, 0.1153], ["O", "2i", 0.4079, 0.3934, 0.3506]], "relaxed_in": "r²SCAN+rVV10", "starting_structure": "a measured one from the Crystallography Open Database"}, "values": {"filled_shells": {"C 2p": {"electrons_per_atom": 2.7, "centre_eV": -5.09, "lower_mark_eV": -8.6, "upper_mark_eV": -1.1}, "H 1s": {"electrons_per_atom": 0.6, "centre_eV": -5.62, "lower_mark_eV": -8.6, "upper_mark_eV": -2.4}, "O 2p": {"electrons_per_atom": 4.2, "centre_eV": -4.66, "lower_mark_eV": -8.3, "upper_mark_eV": -1.2}}, "shares_within_0.3_eV_of_the_valence_band_top_percent": {"C 2p": 71, "O 2p": 23, "H 1s": 4, "the rest": 2}, "shares_within_0.3_eV_of_the_conduction_band_bottom_percent": {"C 2p": 78, "H 1s": 3, "O 2p": 2, "the rest": 17}, "shares_of_the_highest_filled_state_percent": {"C 2p": 72, "O 2p": 23, "H 1s": 4, "the rest": 2}, "shares_of_the_lowest_empty_state_percent": {"C 2p": 79, "H 1s": 3, "O 2p": 2, "the rest": 16}}, "ground_state": {"method": "r²SCAN+rVV10", "program": "our DFT code", "energy_above_hull_meV_per_atom": 347, "magnetic_order": "none"}, "notes_on_the_results": {"notes": ["The remaining notes are on the crystal's structure and ground state.", "Its volume ends 7% smaller than in the measured structure from which it began. The calculation leaves out thermal and zero-point expansion."]}, "run_times": {"this_property": ["Our DFT code, r²SCAN+rVV10 single point with density of states (70 atoms, 48 k-points, 384-point k-mesh for the density of states): 2.6 min on 16 vCPUs (AMD EPYC)."]}}